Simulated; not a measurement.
{"formula": "YPdAs", "space_group": "P6_3/mmc", "property": "relaxed structure and formation energy", "method": {"name": "r²SCAN", "program": "dft", "known_error": "On compounds other than oxides and halides in our tests, it missed measured formation enthalpies by 0.06 eV per atom and volumes by 1.6% on average. Its competing phases and elements may have used any of our builds. Put on one zero, their energies agreed within 0.13 meV per atom in nine of ten, but about one magnetic run in fifty ended in another state."}, "notes": ["A learned potential took the relaxation's first steps, and DFT finished it. No distortion of lower symmetry was looked for, except any that an order of spins or orbitals brings, so the crystal may be unstable against one.", "The hull is built from a list of measured and predicted phases of these elements, in the same method. Most of those were relaxed by a learned potential and then loosely by DFT, which in a few left the potential's cell as it was.", "In our tests the cohesive energies of 22 transition metals missed by 0.4 eV per atom on average, and a compound carries its elements' errors in proportion.", "The states at the Fermi level are averaged over about 0.1 eV.", "The formation energy is relative to hcp Y (ferromagnetic in r²SCAN, unlike the real metal; the moments lower that metal by about 40 meV per Y atom), fcc Pd (ferromagnetic in r²SCAN, unlike the real metal; the moments lower that metal by about 10 meV per Pd atom) and black As (not its usual form)."], "values": {"formation_energy_eV_per_atom": -1.287, "energy_above_hull_meV_per_atom": 21, "cohesive_energy_eV_per_atom": 4.98, "band_gap_eV": 0.0, "states_at_fermi_level_per_eV_per_atom": 0.26, "unenhanced_sommerfeld_coefficient_mJ_per_K2_per_mol_of_atoms": 0.61, "density_g_per_cm3": 7.46, "volume_Å3_per_atom": 20.05, "magnetic_order": "none", "dimensions_of_bonding": 3, "is_polar": false, "nearest_neighbours_Å": {"Pd–As": 2.48, "Y–Pd": 3.11}, "neighbours": {"Y": "6 Pd at 3.11 Å and 6 As at 3.11 Å [YAs₆ octahedron]", "Pd": "3 As at 2.48 Å and 6 Y at 3.11 Å [PdAs₃ trigonal plane]", "As": "3 Pd at 2.48 Å and 6 Y at 3.11 Å"}, "shortest_distances_of_other_pairs_Å": {"Y–Y": 3.77}, "lowest_mixture_of_other_formulas": [{"formula": "YAs", "space_group": "Fm-3m", "share_of_atoms": 0.444, "formation_energy_eV_per_atom": -1.816, "structure_is_from": "the Materials Project"}, {"formula": "Y3Pd7As4", "space_group": "C2/m", "share_of_atoms": 0.311, "formation_energy_eV_per_atom": -0.984, "structure_is_from": "Alexandria"}, {"formula": "Y2Pd8As", "space_group": "P4/mmm", "share_of_atoms": 0.244, "formation_energy_eV_per_atom": -0.795, "structure_is_by_analogy": true}], "energy_above_that_mixture_meV_per_atom": 21}, "structure": {"cell": {"a": 4.295, "c": 7.531}, "sites": [["Y", "2a", 0, 0, 0], ["Pd", "2c", "1/3", "2/3", 0.25], ["As", "2d", "1/3", "2/3", 0.75]], "relaxed_in": "r²SCAN", "before_relaxation": {"source": "a calculated one from the Alexandria database", "space_group": "P6_3/mmc", "cell": {"a": 4.332, "c": 7.526}, "sites": [["Y", "2a", 0, 0, 0], ["Pd", "2c", "1/3", "2/3", 0.25], ["As", "2d", "1/3", "2/3", 0.75]]}}, "notes_on_the_results": {"notes": ["Through its 6 As, Y shares faces with 2 Y, edges with 6 Y and 6 Pd, and corners with 12 Y (Y–As–Y 133°) and 6 Pd. Through its 3 As, Pd shares edges with 6 Y, and corners with 6 Y and 6 Pd (Pd–As–Pd 120°).", "Another structure of this formula, one built by analogy with a form of TbPdAs, in space group Pnma, lies 21 meV per atom below the crystal. That structure has a formation energy of −1.308 eV per atom and 19.2 Å³ per atom, and is listed with 12 atoms in its primitive cell. On its own mesh of k-points, that structure's gap is zero in r²SCAN.", "No lower state came from starting with parallel spins.", "Its electrons could fill whole bands, but these overlap the next by at least 1.19 eV."]}, "run_times": {"relaxation_and_ground_state": ["The learned potential PET-MAD, first guess at the structure, which DFT may not use (6 atoms): 18 s on 4 vCPUs (AMD EPYC).", "r²SCAN single point, 5 runs (6 atoms): from 8 s (320 k-points, light settings) to 31 s (81 k-points, spin-polarised) on 4 vCPUs (Intel Xeon), summing to 73 s.", "r²SCAN relaxation (6 atoms, 405 k-points, 5 steps): 46 s on 4 vCPUs (Intel Xeon).", "r²SCAN single point with band energies (6 atoms, 486 k-points, bands at 155 k-points): 17 s on 4 vCPUs (Intel Xeon).", "Together these used 10 vCPU-minutes."]}}